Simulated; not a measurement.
{"formula": "Mg2VF6", "space_group": "P4_2/mnm", "property": "band gap and magnetic moments under pressure", "method": {"name": "r²SCAN+U (U = 1 eV on V), from cells of slightly less and more volume with the shape and atoms relaxed, at 0 K", "program": "dft", "known_error": "In our tests of r²SCAN on nine mostly stiff crystals without moments, the gap's dE/d ln V was on average 1.0 eV from the measured one and its dE/dP 7 meV per GPa, though a soft crystal's error per GPa can be many times that, and those tests say nothing of a magnet's slopes."}, "notes": ["The remaining notes are on the crystal's structure and ground state.", "In our tests on five chlorides and bromides, the gap in r²SCAN with a U was up to 1.5 eV too narrow. We have tested no fluoride, whose gap may be several eV too narrow.", "r²SCAN+U can choose the wrong magnetic order, or give one to a crystal that really has none."], "caution": "The crystal's structure or ground state is in some doubt; see the notes after the results.", "structure": {"cell": {"a": 4.692, "c": 9.321}, "sites": [["Mg", "4e", 0, 0, 0.3332], ["V", "2a", 0, 0, 0], ["F", "4f", 0.3116, 0.3116, 0], ["F", "8j", 0.2996, 0.2996, 0.3265]], "relaxed_in": "r²SCAN+U (U = 1 eV on V)", "starting_structure": "a calculated one from the Alexandria database"}, "values": {"gap_slope_with_pressure_meV_per_GPa": 17.3, "gap_slope_with_log_volume_eV": -1.82, "least_direct_gap_slope_with_log_volume_eV": -1.82, "log_moment_slope_with_log_volume": 0.01, "hydrostatic_bulk_modulus_GPa": 105}, "ground_state": {"method": "r²SCAN+U", "program": "dft", "energy_above_hull_meV_per_atom": 4, "band_gap_eV": 2.87, "magnetic_order": "ferromagnetic", "kind_of_order_is_decided_in_this_method": false}, "notes_on_the_results": {"notes": ["With 2% less and more volume (steps of 0.02 in ln V), and the shape and atoms relaxed, in the same magnetic order, the pressure changes by +2.20 and −2.01 GPa, which is a bulk modulus of 105 GPa. Each 1% of volume changes a by 0.37% and c by 0.26%.", "The r²SCAN+U gap changes by +37 meV when squeezed and by −35 meV when stretched, so dE/d ln V is −1.82 eV and dE/dP is 17.3 meV per GPa.", "The gap stays direct, so the least direct gap has nearly the same slope.", "The integral of the spin density's size, which is 0.34 μB per atom, changes by −0.03% when squeezed and by +0.03% when stretched, so d ln m/d ln V is 0.01. The net moment doesn't change.", "The remaining notes are on the crystal's structure and ground state.", "The magnetic order is undecided, since the lowest states are too close to rank with confidence.", "The gap depends on the order: in r²SCAN+U and on the same k-points, another state, with opposed spins and no net moment, has a gap that is 0.16 eV wider."]}, "run_times": {"this_property": ["r²SCAN+U relaxation in a fixed cell, 5 runs (18 atoms, 192 k-points, spin-polarised): from 10 s (1 step) to 21 s (4 steps) on 16 vCPUs (AMD EPYC), summing to 80 s.", "r²SCAN+U single point with band energies, 3 runs (18 atoms, 192 k-points, bands at 30 k-points, spin-polarised): 12 to 14 s each on 16 vCPUs (AMD EPYC), summing to 38 s.", "Together these used 31 vCPU-minutes."]}}